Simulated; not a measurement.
{"formula": "La2InGaO6", "space_group": "P2_1/c", "property": "phonon spectrum", "method": {"name": "harmonic phonons by finite displacements in r²SCAN", "program": "The DFT code for the forces and phonopy 4.13 for the interpolation, with our own scripts for the force constants and sums", "known_error": "In our tests of r²SCAN on insulators without moments, the highest optical frequency at Γ, without any longitudinal shift, was typically 1.3% from the measured one (91 crystals) and the entropy at 298 K 1.2% (62), with nine in ten within about 6 and 4%, but one soft polar mode was 30% too low."}, "notes": ["The force constants are from frozen waves at 8 distinct wavevectors, on a superlattice that is at least 11 Å across.", "The LO–TO splitting is from Born charges and ε∞ found by perturbation theory with r²SCAN.", "The sums over the modes are given whether or not the crystal survives to each temperature, and leave out anharmonicity and thermal expansion.", "An instability between the calculated wavevectors could be missed, as could a weak one to a uniform strain.", "The Debye temperature is that of a Debye spectrum with the same mean frequency, and can lie far from the usual one, which rests on the sound waves.", "The dispersion's lines are in the reciprocal axes of the conventional cell, and run from Γ up to the wave that doubles the primitive cell. A point with * is interpolated, which is least sure for the lowest branches, and can make a real mode imaginary. At ζ = 0 the longitudinal modes have their shift for that direction.", "Wavevectors q are in the reciprocal axes of the conventional cell.", "The remaining notes are on the crystal's structure and ground state.", "The gap in r²SCAN is typically 20 to 30% too narrow, by our tests."], "structure": {"cell": {"a": 5.632, "b": 5.736, "c": 9.779, "beta": 124.8}, "sites": [["La", "4e", 0.2616, 0.0436, 0.7503], ["In", "2a", 0, 0, 0], ["Ga", "2d", 0.5, 0, 0.5], ["O", "4e", 0.1682, 0.0275, 0.2604], ["O", "4e", 0.2652, 0.6973, 0.048], ["O", "4e", 0.3551, 0.216, 0.051]], "relaxed_in": "r²SCAN", "starting_structure": "a calculated one from the Alexandria database"}, "values": {"has_imaginary_modes": false, "highest_frequency_cm-1": 651, "optical_frequencies_at_gamma_cm-1": [85, 94, 105, 107, 107, 129, 132, 138, 139, 145, 148, 151, 153, 155, 160, 171, 194, 208, 209, 220, 224, 226, 231, 237, 250, 258, 263, 269, 273, 282, 297, 306, 316, 322, 331, 333, 334, 340, 383, 388, 390, 392, 408, 418, 428, 440, 490, 490, 522, 526, 532, 540, 547, 563, 586, 635, 651], "frequencies_at_zone_boundary_cm-1": {"q = (0, 0, 1/2)": [63, 63, 66, 66, 104, 104, 110, 110, 121, 121, 127, 127, 143, 143, 148, 148, 184, 184, 184, 184, 206, 206, 211, 211, 238, 238, 248, 248, 263, 263, 272, 272, 288, 288, 310, 310, 329, 329, 342, 342, 386, 386, 399, 399, 412, 412, 451, 451, 473, 473, 494, 494, 529, 529, 554, 554, 599, 599, 647, 647], "q = (1/2, 1/2, 1/2)": [66, 66, 86, 86, 89, 89, 101, 101, 102, 102, 137, 137, 149, 149, 150, 150, 161, 161, 202, 202, 211, 211, 219, 219, 228, 228, 242, 242, 283, 283, 285, 285, 286, 286, 321, 321, 338, 338, 351, 351, 369, 369, 379, 379, 400, 400, 485, 485, 495, 495, 521, 521, 537, 537, 547, 547, 593, 593, 632, 632], "q = (0, 1/2, 1/2)": [68, 68, 81, 81, 85, 85, 97, 97, 110, 110, 125, 125, 166, 166, 185, 185, 185, 185, 194, 194, 198, 198, 212, 212, 216, 216, 241, 241, 255, 255, 272, 272, 304, 304, 317, 317, 350, 350, 357, 357, 365, 365, 375, 375, 466, 466, 475, 475, 487, 487, 493, 493, 502, 502, 507, 507, 625, 625, 644, 644], "q = (1/2, 0, 0)": [74, 78, 79, 90, 94, 96, 96, 103, 106, 110, 111, 119, 161, 166, 172, 175, 179, 183, 192, 197, 201, 202, 203, 212, 212, 216, 234, 243, 244, 249, 264, 283, 294, 295, 309, 317, 321, 334, 335, 350, 367, 368, 372, 374, 453, 473, 478, 480, 480, 486, 493, 499, 504, 506, 514, 520, 627, 629, 645, 648], "q = (0, 1/2, 0)": [74, 74, 85, 85, 94, 94, 103, 103, 113, 113, 123, 123, 139, 139, 177, 177, 181, 181, 194, 194, 209, 209, 216, 216, 217, 217, 247, 247, 260, 260, 282, 282, 297, 297, 314, 314, 327, 327, 361, 361, 369, 369, 389, 389, 452, 452, 458, 458, 481, 481, 503, 503, 511, 511, 533, 533, 617, 617, 640, 640], "q = (1/2, 0, 1/2)": [76, 76, 79, 79, 89, 89, 104, 104, 113, 113, 134, 134, 142, 142, 167, 167, 179, 179, 189, 189, 204, 204, 217, 217, 218, 218, 232, 232, 264, 264, 271, 271, 288, 288, 318, 318, 325, 325, 356, 356, 365, 365, 370, 370, 444, 444, 465, 465, 481, 481, 506, 506, 518, 518, 533, 533, 621, 621, 645, 645], "q = (1/2, 1/2, 0)": [78, 78, 81, 81, 89, 89, 96, 96, 108, 108, 123, 123, 152, 152, 154, 154, 196, 196, 198, 198, 202, 202, 208, 208, 234, 234, 236, 236, 278, 278, 284, 284, 300, 300, 301, 301, 337, 337, 343, 343, 368, 368, 376, 376, 458, 458, 474, 474, 488, 488, 496, 496, 529, 529, 541, 541, 610, 610, 634, 634]}, "dispersion_cm-1": {"(ζ, 0, 0)": {"ζ = 0": [0, 0, 0, 85, 94, 105, 107, 107, 129, 132, 138, 139, 147, 147, 153, 155, 160, 171, 172, 194, 208, 209, 224, 225, 226, 237, 246, 251, 258, 268, 269, 282, 287, 297, 306, 318, 327, 331, 333, 334, 383, 388, 390, 392, 408, 418, 428, 440, 490, 490, 506, 522, 527, 532, 547, 549, 586, 617, 635, 651], "ζ = 1/4*": [52, 56, 78, 85, 94, 95, 98, 112, 115, 126, 127, 133, 147, 156, 159, 160, 160, 181, 181, 187, 200, 211, 214, 225, 231, 234, 237, 243, 253, 266, 268, 280, 283, 296, 312, 315, 325, 327, 330, 342, 378, 380, 382, 393, 421, 424, 435, 481, 482, 496, 512, 512, 515, 519, 523, 533, 614, 622, 640, 650], "ζ = 1/2": [74, 78, 79, 90, 94, 96, 96, 103, 106, 110, 111, 119, 161, 166, 172, 175, 179, 183, 192, 197, 201, 202, 203, 212, 212, 216, 234, 243, 244, 249, 264, 283, 294, 295, 309, 317, 321, 334, 335, 350, 367, 368, 372, 374, 453, 473, 478, 480, 480, 486, 493, 499, 504, 506, 514, 520, 627, 629, 645, 648]}, "(0, ζ, 0)": {"ζ = 0": [0, 0, 0, 85, 94, 105, 107, 108, 129, 132, 139, 140, 145, 147, 151, 155, 156, 170, 171, 194, 209, 213, 220, 224, 226, 231, 250, 251, 258, 263, 273, 277, 297, 306, 316, 322, 330, 333, 334, 340, 374, 388, 390, 392, 408, 418, 428, 441, 451, 490, 503, 524, 526, 540, 545, 563, 586, 616, 635, 651], "ζ = 1/4*": [43, 50, 68, 89, 94, 103, 105, 107, 119, 120, 129, 132, 141, 145, 161, 165, 165, 168, 191, 196, 205, 212, 218, 220, 224, 237, 237, 254, 259, 260, 276, 286, 293, 301, 315, 321, 327, 334, 335, 355, 362, 390, 394, 397, 423, 427, 446, 449, 457, 491, 501, 504, 522, 535, 538, 550, 605, 617, 635, 648], "ζ = 1/2": [74, 74, 85, 85, 94, 94, 103, 103, 113, 113, 123, 123, 139, 139, 177, 177, 181, 181, 194, 194, 209, 209, 216, 216, 217, 217, 247, 247, 260, 260, 282, 282, 297, 297, 314, 314, 327, 327, 361, 361, 369, 369, 389, 389, 452, 452, 458, 458, 481, 481, 503, 503, 511, 511, 533, 533, 617, 617, 640, 640]}, "(0, 0, ζ)": {"ζ = 0": [0, 0, 0, 85, 94, 105, 107, 107, 129, 132, 138, 139, 147, 151, 153, 155, 160, 170, 171, 194, 208, 209, 221, 224, 230, 237, 251, 251, 258, 264, 269, 282, 284, 297, 306, 318, 331, 333, 334, 340, 383, 388, 390, 392, 408, 418, 428, 440, 482, 490, 490, 522, 526, 532, 547, 563, 586, 609, 635, 651], "ζ = 1/4*": [33, 36, 60, 83, 86, 100, 108, 111, 122, 126, 140, 141, 143, 145, 150, 150, 169, 175, 178, 191, 205, 206, 217, 225, 230, 241, 244, 253, 260, 263, 270, 279, 282, 295, 308, 314, 330, 332, 336, 342, 385, 388, 392, 403, 409, 413, 427, 453, 479, 485, 487, 511, 527, 531, 548, 561, 590, 606, 640, 650], "ζ = 1/2": [63, 63, 66, 66, 104, 104, 110, 110, 121, 121, 127, 127, 143, 143, 148, 148, 184, 184, 184, 184, 206, 206, 211, 211, 238, 238, 248, 248, 263, 263, 272, 272, 288, 288, 310, 310, 329, 329, 342, 342, 386, 386, 399, 399, 412, 412, 451, 451, 473, 473, 494, 494, 529, 529, 554, 554, 599, 599, 647, 647]}}, "density_of_states": {"bin_width_cm-1": 40, "percent_of_modes": [0, 4, 12, 8, 9, 12, 7, 8, 7, 7, 2, 5, 8, 5, 0, 5, 2]}, "mean_frequency_cm-1": 298, "mean_frequency_by_element_cm-1": {"La": 131, "In": 188, "Ga": 227, "O": 384}, "debye_temperature_of_the_mean_frequency_K": 571, "widest_gap_cm-1": 23, "branch_groups": [{"branches": 56, "range_cm-1": [0, 563], "kinetic_energy_percent": {"O": 57, "La": 21, "Ga": 11, "In": 11}}, {"branches": 4, "range_cm-1": [586, 651], "kinetic_energy_percent": {"O": 96}}], "zero_point_energy_meV_per_atom": 55.4, "vibrational_free_energy_meV_per_atom": {"50 K": 55, "100 K": 53, "200 K": 42, "298 K": 23, "600 K": -75, "1000 K": -262}, "vibrational_entropy_J_per_K_mol_atoms": {"50 K": 1.6, "100 K": 6.0, "200 K": 15.3, "298 K": 22.8, "600 K": 38.4, "1000 K": 50.7}, "isochoric_heat_capacity_J_per_K_mol_atoms": {"50 K": 3.7, "100 K": 9.5, "200 K": 17.1, "298 K": 20.5, "600 K": 23.6, "1000 K": 24.5}, "isochoric_specific_heat_at_298_K_J_per_g_K": 0.367, "mean_on_site_force_constant_N_per_m": {"La": 184, "In": 297, "Ga": 244, "O": 158}, "rms_displacement_along_one_axis_at_298_K_Å": {"La": 0.073, "In": 0.062, "Ga": 0.063, "O": 0.085}, "rms_displacement_along_one_axis_at_0_K_Å": {"La": 0.034, "In": 0.031, "Ga": 0.036, "O": 0.058}, "rms_displacement_by_axis_at_298_K_Å": {"La": {"a": 0.073, "b": 0.074, "c": 0.073}, "In": {"a": 0.062, "b": 0.062, "c": 0.063}, "Ga": {"a": 0.062, "b": 0.063, "c": 0.061}, "O": {"a": 0.083, "b": 0.086, "c": 0.084}}}, "ground_state": {"method": "r²SCAN", "program": "dft", "energy_above_hull_meV_per_atom": 24, "magnetic_order": "none"}, "notes_on_the_results": {"notes": ["The optical frequencies at Γ are without the shift of the longitudinal modes, which takes none above the highest.", "The zone's boundary is listed only where a wave doubles the cell. The softest mode there has 58% of its kinetic energy on La, 20% on In and 14% on O, and moves the atoms mostly along a."]}, "run_times": {"this_property": ["r²SCAN single point, 37 runs (20 atoms, 32 k-points): 16 to 27 s each on 4 vCPUs (Intel Xeon), summing to 14 min.", "r²SCAN single point, 108 runs (40 atoms, 16 k-points): 7 to 45 s each on 16 vCPUs, summing to 27 min.", "r²SCAN DFPT permittivity and Born charges with their ground state (20 atoms, 36 k-points, further k-points of its own for the field's response): 23 s on 16 vCPUs (Intel Xeon).", "phonopy, phonon spectrum and thermal properties from given force constants (20 atoms): 12 s on 4 vCPUs (Intel Xeon).", "phonopy, phonon density of states from given force constants (20 atoms): 3 s on 4 vCPUs (AMD EPYC).", "phonopy, phonon dispersion from given force constants (20 atoms): 1 s on 4 vCPUs (Intel Xeon).", "Together these used 8.1 vCPU-hours."]}}